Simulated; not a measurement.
{"formula": "Dy2O3", "space_group": "Ia-3", "property": "the gap in a hybrid that is tuned to an exact condition in this crystal", "method": {"name": "an optimally tuned hybrid, starting from the crystal as relaxed in r²SCAN", "program": "Our DFT code; Quantum ESPRESSO 7.5 and the patched development version 8.0dev_s227 for the tuning; Wannier90 4.0.3", "run_in": "an optimally tuned hybrid", "in_general": "It is a PBE-based variant of Wing et al.'s hybrid (arXiv:2012.03278). Exact exchange has a share 1/ε∞ at long range. At short range it is tuned until removing an electron from a valence Wannier function costs its level's depth. Elements beyond Ni bring spin–orbit coupling. On 16 simple solids' measured cells, ours missed measured gaps by 0.13 eV on average, 0.4 at worst, allowing for omitted zero-point motion. Quantum ESPRESSO gives the energies, Wannier90 the function, pydefect the images' term and our DFT code the bands. Our own scripts find the share and the function's level and spread, and take spin–orbit coupling and off-mesh edges from a simpler hybrid.", "caveats": ["With r²SCAN's permittivity in place of a hybrid's, this version's gaps lay 0.1 eV under the published method's on average in 16 solids, and 0.3 eV under at most.", "Our PAW files hold the 4f electrons of Dy in the core, as those of a trivalent ion, so its 4f moments and levels are left out unless a method treats that shell by name."]}, "notes": ["The crystal as relaxed in r²SCAN was calculated, with no atom moved, in a hybrid based on PBE whose share of exact exchange changes smoothly with the distance between electrons, from one value to another, and is half-way at 1.3 Å. That distance, set by a range parameter of 0.2 per bohr, is held fixed. Quantum ESPRESSO and Wannier90 tuned the share, and our DFT code gave the bands.", "The share at short range was tuned on a Wannier function of the topmost isolated valence bands (9 per formula unit), the one whose mean level was highest in a first trial. Its centre is at O, and its spread is 1.26 Å².", "The 4f electrons of Dy are held in the core, so this is the gap between the other bands, and any 4f level inside it is missed. The hybrid's stated error wasn't measured on such crystals.", "Our DFT code can't include spin–orbit coupling with that core.", "This is the gap of a rigid lattice. Zero-point motion narrows MgO's by 0.5 eV and LiF's by 1.2 (Miglio et al., arXiv:2011.12765; Engel et al., arXiv:2205.04265)."], "structure": {"cell": {"a": 10.598}, "sites": [["Dy", "8a", 0, 0, 0], ["Dy", "24d", 0.2825, 0, 0.25], ["O", "48e", 0.0986, 0.141, 0.6295]], "relaxed_in": "r²SCAN", "starting_structure": "a calculated one from the Materials Project"}, "values": {"band_gap_by_the_optimally_tuned_hybrid_in_eV": 6.35, "excess_of_the_least_direct_gap_over_the_band_gap_by_the_optimally_tuned_hybrid_in_eV": 0.02, "tuned_share_of_exact_exchange_at_short_range_in_%": 27, "spread_of_the_Wannier_function_that_it's_tuned_on_in_Å²": 1.26}, "notes_on_the_results": {"notes": ["At long range the share is 26.3%, the inverse of the electronic permittivity, which by perturbation theory in r²SCAN is 3.80.", "In exact theory, taking an electron out of the highest filled level costs just that level's depth. A solid's bands are too spread out to show whether a hybrid obeys this, so it is asked of the function. In a cell of 40 atoms, with 0.65 eV added for the hole's periodic images, taking the electron out cost 0.04 eV more than the depth at a share of 26%, and 0.17 eV less than the depth at a share of 31%. A straight line through those gives the tuned share, 27.0%. An error of a tenth in the images' term would move that by 1.6 points.", "Band gap in the tuned hybrid, without spin–orbit coupling: 6.35 eV, indirect, from a point near k = (0.5, 0, 0) to Γ. At their nearest, the two edges' k-points lie 0.30 Å⁻¹ apart. The least direct gap is 6.37 eV, at Γ. Here k is in the reciprocal axes of the conventional cell."]}, "run_times": {"this_calculation": ["Our DFT code, r²SCAN DFPT permittivity and Born charges with their ground state (40 atoms, 3×3×3 k-mesh): 72 s on 16 vCPUs (AMD EPYC).", "pydefect, image-charge correction: 2 s on 4 vCPUs (Intel Xeon).", "Our DFT code, PBE-based global hybrid single point with band energies (40 atoms, 2×2×2 k-mesh, bands at 2 k-points): 2.6 min on 16 vCPUs (AMD EPYC).", "Our DFT code, range-separated hybrid single point (40 atoms, 2×2×2 k-mesh): 72 s on 16 vCPUs (AMD EPYC)."]}}